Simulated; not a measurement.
{"material": "amorphous Ti₀.₆Si₀.₄O₂ on AlGaAs₂", "family": "amorphous insulators on silicon, germanium and other cubic channels", "design": {"channel": "AlGaAs2", "host": "Ti", "guest": "Si", "share": 0.4, "nitrogen": 0}, "what": "one cell of amorphous Ti₀.₆Si₀.₄O₂", "formula": "Ti21O70Si14", "method": "Quenched from the melt with the learned potential PET-MAD, which also gave the vibrations, and relaxed with its cell in r²SCAN (our DFT code). The gap with vibrations is from one snapshot, so its difference from the gap at rest is noisy. A gap is at Γ. It passes over one filled level for every 20 anions, and up to as many empty ones that are spread over fewer than ten atoms. The optical permittivity is from r²SCAN in VASP.", "check_against_measurements": {"summary": "This method failed its check, against internal photoemission from one group on 12 channels and photoemission from seven groups on silicon. Between channels, a change in the insulator's conduction edge over the channel's valence edge was 0.68 eV off (root mean square), where 0.5 was allowed and predicting no change gives 0.70. A change of insulator was 0.69 eV off for electrons, against 0.64, and 0.87 for holes, against 0.92. Without silica, both were about twice as far off as predicting no change. Against internal photoemission, the conduction edges of insulators other than silica lay 0.5 eV too low on silicon, on average, and 0.5 eV too high on germanium. Barriers for holes were 0.7 eV too high on average, and Al₂O₃'s and HfO₂'s on silicon 0.9 to 2.3 eV too high. Nine of the alloy channels weren't compared, SiGe among them. The channel's gap, which the barrier for electrons subtracts, is unchecked, as are the density, the permittivity and the bonds.", "properties": {}}, "caveats": ["By our own rule, a cell is partly crystallised if its cations' strongest Bragg peak is over half a perfect crystal's. Glassy ones have 0.15 to 0.4 of it, and some lie between.", "The hybrid's gaps of these glasses can miss those of real films by about 2 eV either way. Silica's is 9.9 eV against a measured 8.9 (Afanas'ev and Stesmans, 2000)."], "quench_ps": 13.8, "partly_crystallised": false, "density_g_cm3": 2.5, "optical_permittivity_zz": 3.046, "gap_ev": {"r2scan": 3.782, "hse06": 5.032, "dielectric_dependent_pbe0": 6.604, "dielectric_dependent_pbe0_with_vibrations": 6.548}, "cations": {"Si": {"anions_around": 4.0, "median_bond_angstrom": 1.622}, "Ti": {"anions_around": 4.524, "median_bond_angstrom": 1.824}}, "largest_force_left_ev_angstrom": 0.016, "structure_from_learned_potential": {"lattice_angstrom": [[11.837, 0.0, 0.0], [0.0, 11.837, 0.0], [0.0, 0.0, 11.837]], "sites_fractional": [["Ti", 0.7247, 0.1537, 0.5455], ["O", 0.7134, 0.4494, 0.2323], ["Ti", 0.255, 0.2549, 0.6091], ["Ti", 0.2339, 0.4932, 0.883], ["Si", 0.6174, 0.5213, 0.2964], ["O", 0.2725, 0.4023, 0.5713], ["O", 0.1224, 0.6231, 0.2149], ["Ti", 0.3358, 0.9914, 0.6399], ["Ti", 0.5586, 0.2851, 0.7133], ["O", 0.5568, 0.6846, 0.629], ["Ti", 0.0739, 0.9217, 0.6464], ["O", 0.1959, 0.0167, 0.722], ["O", 0.5027, 0.4531, 0.2672], ["O", 0.6429, 0.8676, 0.8016], ["O", 0.8605, 0.9538, 0.004], ["O", 0.6084, 0.6506, 0.2501], ["O", 0.9877, 0.0388, 0.7377], ["Si", 0.3748, 0.2459, 0.8863], ["O", 0.2983, 0.8964, 0.9627], ["O", 0.4173, 0.9612, 0.7777], ["O", 0.3499, 0.1328, 0.5825], ["Ti", 0.9167, 0.3633, 0.9596], ["O", 0.9424, 0.8478, 0.6205], ["Si", 0.8043, 0.8318, 0.0358], ["Si", 0.3713, 0.9929, 0.9019], ["O", 0.1387, 0.21, 0.5216], ["Ti", 0.8951, 0.7818, 0.4928], ["O", 0.403, 0.2893, 0.761], ["O", 0.3011, 0.4927, 0.1855], ["O", 0.8828, 0.8968, 0.3925], ["O", 0.3589, 0.6909, 0.6893], ["O", 0.3424, 0.5285, 0.4031], ["O", 0.8374, 0.4573, 0.8647], ["O", 0.6657, 0.8437, 0.038], ["Si", 0.1068, 0.1078, 0.435], ["O", 0.1189, 0.1525, 0.9578], ["O", 0.4786, 0.7683, 0.4171], ["Ti", 0.3991, 0.8046, 0.0463], ["Si", 0.2294, 0.5978, 0.1346], ["O", 0.7715, 0.1544, 0.4006], ["O", 0.2066, 0.6203, 0.554], ["O", 0.5706, 0.1351, 0.7586], ["Si", 0.2198, 0.6749, 0.6793], ["Si", 0.8878, 0.138, 0.754], ["O", 0.9715, 0.2309, 0.8102], ["Ti", 0.2884, 0.1952, 0.2485], ["O", 0.8058, 0.7348, 0.9391], ["O", 0.4795, 0.2436, 0.9737], ["Si", 0.8447, 0.4177, 0.2178], ["O", 0.6143, 0.2584, 0.5728], ["O", 0.0946, 0.9917, 0.509], ["O", 0.6646, 0.8971, 0.3007], ["O", 0.6928, 0.017, 0.6037], ["Ti", 0.1083, 0.1371, 0.8056], ["Ti", 0.5163, 0.1263, 0.0672], ["O", 0.6663, 0.1186, 0.0717], ["O", 0.8434, 0.186, 0.6351], ["O", 0.1768, 0.579, 0.7697], ["O", 0.075, 0.3725, 0.9714], ["O", 0.1941, 0.2509, 0.1392], ["Ti", 0.4838, 0.5856, 0.7536], ["O", 0.3189, 0.1197, 0.8899], ["O", 0.8488, 0.81, 0.1644], ["O", 0.3765, 0.5254, 0.8587], ["Ti", 0.7999, 0.0952, 0.9978], ["Si", 0.7227, 0.4832, 0.7948], ["O", 0.658, 0.3606, 0.8003], ["O", 0.8493, 0.0658, 0.2152], ["O", 0.512, 0.4693, 0.6749], ["O", 0.2089, 0.1025, 0.3419], ["O", 0.498, 0.9263, 0.5996], ["Ti", 0.0403, 0.5769, 0.3365], ["O", 0.191, 0.5629, 0.0081], ["Si", 0.2371, 0.5049, 0.4886], ["Si", 0.1597, 0.272, 0.01], ["O", 0.7642, 0.7051, 0.511], ["Si", 0.8726, 0.1651, 0.3087], ["O", 0.8707, 0.2886, 0.2534], ["Ti", 0.4413, 0.7871, 0.5621], ["O", 0.9155, 0.5023, 0.2979], ["O", 0.1472, 0.7896, 0.6912], ["O", 0.8827, 0.4369, 0.0884], ["Ti", 0.8101, 0.9209, 0.2648], ["O", 0.274, 0.3262, 0.9423], ["O", 0.4161, 0.1372, 0.1862], ["Ti", 0.592, 0.9862, 0.7166], ["O", 0.492, 0.7357, 0.9455], ["O", 0.4654, 0.8511, 0.1772], ["O", 0.8761, 0.2255, 0.0135], ["O", 0.4799, 0.0013, 0.9869], ["O", 0.1273, 0.4758, 0.4118], ["O", 0.7896, 0.1, 0.8409], ["O", 0.7513, 0.5177, 0.6645], ["Si", 0.3707, 0.4498, 0.2945], ["O", 0.9926, 0.1412, 0.3694], ["O", 0.3049, 0.8706, 0.5546], ["Ti", 0.5548, 0.7917, 0.2838], ["O", 0.308, 0.7066, 0.117], ["O", 0.333, 0.3203, 0.3224], ["O", 0.1829, 0.2538, 0.7446], ["Ti", 0.6474, 0.757, 0.9071], ["O", 0.636, 0.5223, 0.4323], ["O", 0.6351, 0.588, 0.8374], ["Ti", 0.6702, 0.5975, 0.5611], ["O", 0.9986, 0.6888, 0.4299]]}, "structure_after_r2scan": {"lattice_angstrom": [[12.266, 0.524, 0.207], [0.524, 11.344, 0.092], [0.207, 0.092, 12.049]], "sites_fractional": [["Ti", 0.7324, 0.1655, 0.5577], ["O", 0.7159, 0.4359, 0.2617], ["Ti", 0.2248, 0.2618, 0.5949], ["Ti", 0.2813, 0.49, 0.8661], ["Si", 0.6113, 0.5167, 0.3086], ["O", 0.2654, 0.4049, 0.5532], ["O", 0.1253, 0.5994, 0.1918], ["Ti", 0.3338, 0.0032, 0.6514], ["Ti", 0.5501, 0.303, 0.7223], ["O", 0.5722, 0.697, 0.6277], ["Ti", 0.0745, 0.921, 0.6463], ["O", 0.1929, 0.0243, 0.7187], ["O", 0.5058, 0.4477, 0.2792], ["O", 0.642, 0.8696, 0.8056], ["O", 0.8532, 0.9404, 0.0111], ["O", 0.6037, 0.6472, 0.2491], ["O", 0.9904, 0.041, 0.7394], ["Si", 0.3712, 0.2496, 0.8996], ["O", 0.3062, 0.9064, 0.97], ["O", 0.4169, 0.9412, 0.7761], ["O", 0.3402, 0.1514, 0.591], ["Ti", 0.9059, 0.3573, 0.9713], ["O", 0.9592, 0.8405, 0.6113], ["Si", 0.7966, 0.8192, 0.046], ["Si", 0.382, 0.9892, 0.8986], ["O", 0.1201, 0.2128, 0.509], ["Ti", 0.9004, 0.7804, 0.4909], ["O", 0.3976, 0.3354, 0.7968], ["O", 0.3212, 0.4778, 0.1653], ["O", 0.8444, 0.9009, 0.4065], ["O", 0.3716, 0.6938, 0.6687], ["O", 0.3262, 0.5318, 0.379], ["O", 0.8287, 0.4472, 0.8653], ["O", 0.6624, 0.8457, 0.0464], ["Si", 0.1078, 0.1, 0.4291], ["O", 0.13, 0.1484, 0.9496], ["O", 0.4856, 0.7802, 0.4133], ["Ti", 0.3937, 0.7972, 0.0518], ["Si", 0.236, 0.5816, 0.1146], ["O", 0.7856, 0.1703, 0.4155], ["O", 0.2125, 0.6356, 0.542], ["O", 0.5461, 0.1403, 0.7616], ["Si", 0.2391, 0.675, 0.6662], ["Si", 0.887, 0.1444, 0.762], ["O", 0.9626, 0.2354, 0.8209], ["Ti", 0.2922, 0.1812, 0.2472], ["O", 0.8002, 0.7199, 0.9503], ["O", 0.4617, 0.24, 0.9935], ["Si", 0.8424, 0.4169, 0.2225], ["O", 0.6158, 0.2717, 0.587], ["O", 0.1033, 0.9844, 0.5106], ["O", 0.6474, 0.9099, 0.2873], ["O", 0.7001, 0.0239, 0.6142], ["Ti", 0.1046, 0.1463, 0.8025], ["Ti", 0.5156, 0.1105, 0.0715], ["O", 0.6609, 0.1156, 0.0724], ["O", 0.8419, 0.1977, 0.6463], ["O", 0.2154, 0.5659, 0.7511], ["O", 0.0521, 0.3628, 0.0038], ["O", 0.1986, 0.2324, 0.1379], ["Ti", 0.4949, 0.6041, 0.7505], ["O", 0.3307, 0.1231, 0.8718], ["O", 0.8361, 0.7957, 0.1736], ["O", 0.4011, 0.5629, 0.8668], ["Ti", 0.7924, 0.0913, 0.9976], ["Si", 0.7207, 0.4738, 0.7952], ["O", 0.6529, 0.3545, 0.808], ["O", 0.8394, 0.0616, 0.2286], ["O", 0.5129, 0.4752, 0.6793], ["O", 0.2143, 0.0929, 0.3439], ["O", 0.5059, 0.9418, 0.5948], ["Ti", 0.0362, 0.578, 0.3127], ["O", 0.209, 0.5502, 0.9884], ["Si", 0.23, 0.5152, 0.4718], ["Si", 0.1541, 0.2666, 0.0162], ["O", 0.7879, 0.6875, 0.5157], ["Si", 0.8775, 0.1584, 0.3153], ["O", 0.8882, 0.2834, 0.2537], ["Ti", 0.455, 0.8017, 0.557], ["O", 0.9152, 0.5062, 0.2853], ["O", 0.1617, 0.7925, 0.6971], ["O", 0.8512, 0.4398, 0.0904], ["Ti", 0.7931, 0.917, 0.2698], ["O", 0.2589, 0.3258, 0.9485], ["O", 0.4176, 0.1079, 0.1903], ["Ti", 0.5898, 0.9905, 0.7123], ["O", 0.5017, 0.7399, 0.957], ["O", 0.45, 0.8498, 0.1775], ["O", 0.8693, 0.214, 0.0223], ["O", 0.4877, 0.999, 0.9743], ["O", 0.1199, 0.4896, 0.4091], ["O", 0.7907, 0.1032, 0.8442], ["O", 0.7471, 0.4978, 0.6633], ["Si", 0.3752, 0.4414, 0.2833], ["O", 0.997, 0.1152, 0.3613], ["O", 0.318, 0.8886, 0.5572], ["Ti", 0.55, 0.7991, 0.2758], ["O", 0.2991, 0.6999, 0.1089], ["O", 0.3395, 0.3092, 0.3125], ["O", 0.167, 0.268, 0.7369], ["Ti", 0.6488, 0.7582, 0.9158], ["O", 0.6251, 0.5313, 0.4413], ["O", 0.6374, 0.5922, 0.8325], ["Ti", 0.6823, 0.5967, 0.5602], ["O", 0.9992, 0.708, 0.3944]]}, "run_times": ["r²SCAN and HSE06 on the channel's crystal in our DFT code (8 atoms): 41 s on 16 vCPUs (AMD EPYC).", "melt, quench and vibrations of the glass with PET-MAD, 6 runs (105 atoms): 3,016 to 3,149 s each on 4 vCPUs (AMD EPYC).", "r²SCAN relaxation of the glass in our DFT code, 6 runs (105 atoms): 225 to 812 s each on 16 vCPUs (AMD EPYC, Intel Xeon).", "levels of the glass in our DFT code, once with HSE06 and twice with dielectric-dependent PBE0, 6 runs (105 atoms): 251 to 456 s each on 16 vCPUs (AMD EPYC, Intel Xeon).", "melt and quench of the insulator on the channel with PET-MAD, 10 runs (235 atoms): 505 to 1,388 s each on 16 vCPUs (AMD EPYC, Intel Xeon).", "r²SCAN relaxation of the stack in our DFT code, 10 runs (235 atoms): 285 to 1,510 s each on 16 vCPUs (AMD EPYC, Intel Xeon)."]}